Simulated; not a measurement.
{"formula": "NiRh2Pt", "space_group": "P4/mmm", "property": "magnetocrystalline anisotropy and orbital moments", "method": {"name": "r²SCAN with spin–orbit coupling, in the projected form, by second variation, summed by tetrahedra, without the spins' canting", "program": "dft", "known_error": "On 20 ferromagnetic metals in our tests, given their measured structures and orders, it had the measured easy direction for 16 and the anisotropy constant within a factor of two for 10, but another order can reverse its sign. r²SCAN has no unique form for spins that can tilt. On 60 random magnets with small cells, in the DFT code but with smearing, older PAW data and coarser k-meshes, the spin–orbit part in its multicollinear form, which we trust less, differed from the projected form's by a median of 21%, and had the other sign for 6."}, "notes": ["The anisotropy field is 2K/M, the magnetic hardness is √(K/μ₀M²), and the bound on the energy product is for a coercivity as large as that field.", "With so heavy an element, second variation can be a third off a self-consistent result.", "The anisotropy is for 0 K, and includes the dipolar energy. We haven't tested the orbital moments against measurements.", "The remaining notes are on the crystal's structure and ground state.", "r²SCAN can give a metal moments that are too large, or that the real one lacks, and can choose the wrong order."], "values": {"anisotropy_constant_MJ_per_m3": 1.51, "anisotropy_energy_meV_per_magnetic_atom": 0.17, "easy_axis": "c", "direction_is_clear_of_the_k_point_error": true, "anisotropy_field_T": 7.6, "magnetic_hardness_parameter": 2.77, "bound_on_the_energy_product_kJ_per_m3": 49, "spin_magnetisation_T": 0.5, "orbital_moments_μB": {"spins along c": {"Ni": 0.027, "Rh": 0.055, "Pt": 0.066}, "spins along a": {"Ni": 0.045, "Rh": 0.056, "Pt": 0.044}}}, "structure": {"cell": {"a": 3.765, "c": 3.811}, "sites": [["Ni", "1a", 0, 0, 0], ["Rh", "2e", 0, 0.5, 0.5], ["Pt", "1c", 0.5, 0.5, 0]], "relaxed_in": "r²SCAN", "starting_structure": "a calculated one from the Alexandria database"}, "ground_state": {"method": "r²SCAN", "program": "dft", "energy_above_hull_meV_per_atom": 32, "magnetic_order": "ferromagnetic"}, "notes_on_the_results": {"notes": ["Spin–orbit coupling is added to the collinear state by second variation. In r²SCAN the spin moments within atomic spheres are Ni 1.05, Rh 0.56, Pt 0.24 μB. The magnetic atoms are taken to be those of Ni and Rh.", "The easy axis is c. Spins at right angles to it, along a, cost 0.170 meV per magnetic atom more, so K = 1.51 MJ/m³, to within about 0.23 from the k-points and how they are summed.", "In meV per magnetic atom, the energy along a less that along c is made of +0.174 from spin–orbit coupling in second variation with smearing, −0.005 from removing the smearing and +0.001 from the dipolar fields between the atoms (without a sample's shape). Half the change in each element's spin–orbit energy is Ni −0.120, Rh +0.054, Pt +0.193. That splits what two elements cause together equally between them, and would add up to the first part if second order were exact.", "Orbital moments are means over a site's atoms, projected on orthogonalised (Löwdin) atomic orbitals, in second variation, and positive where parallel to the atom's spin.", "The dipolar part is summed over the spin density of the run without spin–orbit coupling. It leaves out each atom's field on itself, taking an atom to be all the points that lie nearest to it.", "In its projected form, r²SCAN sees the spin density only along the direction that is being tested, so a tilt of the spins away from that direction has no exchange field. Symmetry lets the spins cant when they lie along some of these directions. The projected form leaves out the energy of that canting, which can exceed the whole anisotropy, and reverse its sign.", "The finest k-mesh has 18,522 points. The directions' energies are summed on it by tetrahedra, which have no smearing but converge more slowly with the k-mesh. The density, the spin and orbital moments and the elements' shares have a Gaussian smearing of 0.1 eV. The PAW data and the cutoff, of 627 eV, are the defaults of the DFT code."]}, "run_times": {"this_property": ["r²SCAN single point (4 atoms, 686 k-points, spin-polarised): 36 s on 4 vCPUs (Intel Xeon).", "NumPy and SciPy, dipolar sum over the spin density: 3 s on 4 vCPUs (Intel Xeon).", "r²SCAN single point with force-theorem magnetic anisotropy, continued from the converged state, 2 runs (4 atoms, 686 k-points, spin-polarised): 3.9 min (5,488-point k-mesh for the non-self-consistent bands) and 7.5 min (18,522-point k-mesh for the non-self-consistent bands) on 4 vCPUs (Intel Xeon).", "Together these used 48 vCPU-minutes."]}}